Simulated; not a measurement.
{"formula": "Ba2LaAg5S6", "space_group": "C2/m", "property": "point defect", "of": {"defect": "Y on Ba's site"}, "method": {"name": "DD-RSH-CAM supercell at one k-point, with the atoms held where r²SCAN left them after a search in PBEsol, and corrected for its size", "program": "VASP 6.6.1, with our DFT code for the band gap and the permittivities, and pydefect 0.10.1 for the correction", "known_error": "Seventeen donors' levels were 0.19 eV from measured ones on average, but the six deeper than 0.1 eV were 0.4 off and the worst 1.7."}, "notes": ["Charges from +1 to −1 were calculated, in a supercell of 56 atoms whose images lie 9.5 Å apart. There, at one mean-value k-point, away from Γ, VASP relaxed eleven defect structures with PBEsol, and then, with r²SCAN, the best at each charge that the defect held. A relaxation stops, often at its first step in the second functional, once it is predicted to gain under 4 meV more in the first or 8 meV in the second, and that gain is counted. One that runs out of steps may have up to 50 meV left. The size correction (after Kumagai and Oba) uses a static permittivity of 13.2 to 14.9 by axis.", "This Y has its usual valence at a charge of +1, so at −1 the last electrons may be trapped on the host's atoms beside it. Only the nearest neighbours are listed, so longer bonds may be left out.", "The remaining notes are on the crystal's structure and ground state.", "r²SCAN puts Cu's and Ag's filled d levels too high, so such a compound's gap is typically 0.6 to 1.1 eV too narrow, and can close."], "caution": "Some of these results are doubtful; see the notes after them.", "values": {"host_band_gap_eV": 2.66, "stable_charges": [1, -1], "transition_levels": [{"charges": "+1/-1", "above_valence_band_eV": 2.42, "below_conduction_band_eV": 0.24}]}, "structure": {"cell": {"a": 14.033, "b": 4.266, "c": 11.261, "beta": 94.75}, "sites": [["Ag", "2a", 0, 0, 0], ["Ag", "4i", 0.0195, 0, 0.2533], ["Ag", "4i", 0.3563, 0, 0.0358], ["Ba", "4i", 0.251, 0, 0.709], ["La", "2d", 0, 0.5, 0.5], ["S", "4i", 0.1322, 0, 0.4477], ["S", "4i", 0.1581, 0, 0.0996], ["S", "4i", 0.414, 0, 0.2574]], "relaxed_in": "r²SCAN", "starting_structure": "a measured one from the Crystallography Open Database"}, "ground_state": {"method": "r²SCAN", "program": "our DFT code", "energy_above_hull_meV_per_atom": 0, "magnetic_order": "none"}, "notes_on_the_results": {"notes": ["VASP then ran DD-RSH-CAM on three of the defect's structures and on the perfect cell, with the atoms held. Those are the states that were stable in r²SCAN or might become so, and the hybrid hasn't tested any other charge. The valence-band top is the perfect cell's highest level, moved by r²SCAN's step from its k-point to the true top, and the gap of 2.7 eV is DD-RSH-CAM's by our DFT code. DD-RSH-CAM's share of exact exchange falls from 100% at short range to 16% at long range, which is the inverse of the crystal's electronic permittivity, and is half way between at 0.4 Å.", "As the Fermi level rises through the gap, the defect's charge goes from +1 to −1. (+1/−1) lies 2.42 eV above the valence-band top and 0.24 eV below the conduction-band bottom. It takes more than one electron at once (negative U), and there the charge 0 lies 0.11 eV higher.", "Counting from the valence-band top, the study from r²SCAN's energies, in HSE06's gap of 2.3 eV, has (+1/−1) at 2.03 eV. That puts (+1/−1) 0.23 eV below HSE06's conduction-band bottom.", "At a charge of +1, it has 5 S at 2.71 to 2.98 Å and 3 Ag at 3.52 to 4.02 Å, where Ba had 7 S at 3.19 to 3.29 Å and 4 Ag at 3.85 Å (of which 1 Ag is now 4.37 Å away and 2 S are now 3.44 to 3.67 Å away), and lies 0.5 Å off the site, and one Ag atom has moved 0.8 Å towards the defect's site. At a charge of −1, it has 6 S at 2.64 to 3.24 Å and 2 Ag at 3.73 to 4.05 Å, where Ba had 7 S at 3.19 to 3.29 Å and 4 Ag at 3.85 Å (of which 2 Ag are now 4.25 to 4.49 Å away and 1 S is now 3.66 Å away), and lies 0.5 Å off the site, and one S atom has moved 1.1 Å towards the defect's site.", "Much of the conduction-band bottom lies on La, whose 4f levels r²SCAN misplaces, so the defect's levels are less sure than usual. At a charge of −1 the extra electrons spread widely from each of the search's usual starting structures that settled in PBEsol, whose conduction band lies too low. So four distorted starting structures were relaxed again at a k-point where that band lies 0.24 eV higher. The lowest structure that kept those electrons localised was relaxed in r²SCAN at the usual k-point, and kept them there too."]}, "run_times": {"this_property": ["Our DFT code, r²SCAN DFPT permittivity and Born charges with their ground state (14 atoms, 60 k-points, further k-points of its own for the field's response): 61 s on 16 vCPUs (AMD EPYC).", "Our DFT code, RPA@r²SCAN dielectric matrix at one q-point with its ground state (14 atoms, 3 k-points, 1,401 empty bands, 150 eV screening cutoff): 37 s on 16 vCPUs (AMD EPYC).", "Our DFT code, DD-RSH-CAM single point (14 atoms, 36 k-points): 2.0 min on 16 vCPUs (AMD EPYC).", "Our DFT code, DD-RSH-CAM's screened stand-in single point with band energies (14 atoms, 36 k-points, bands at 2 k-points): 3.7 min on 16 vCPUs (AMD EPYC).", "Our DFT code, r²SCAN single point (14 atoms, 36 k-points): 9 s on 4 vCPUs (AMD EPYC 9R45).", "Our DFT code, HSE06 single point with band energies (14 atoms, 36 k-points, bands at 2 k-points): 2.4 min on 16 vCPUs (AMD EPYC).", "Our DFT code, r²SCAN single point with band energies (14 atoms, 60 k-points, bands at 4 k-points): 10 s on 4 vCPUs (AMD EPYC).", "Our DFT code, r²SCAN DFPT Γ-point phonons, permittivity and Born charges with their ground state (14 atoms, 60 k-points, further k-points of its own for the field's response): 69 s on 16 vCPUs (AMD EPYC).", "pydefect, finite-size charge corrections, 13 runs: 2 to 3 s each on 4 vCPUs (AMD EPYC), summing to 32 s.", "Its runs, timed or not, include those on the perfect crystal, and the semilocal search for the defect's structures."]}}